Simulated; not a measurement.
{"formula": "SrAg4Sb2", "space_group": "R-3m", "property": "band gap", "method": {"name": "HSE06, without phonons or spin–orbit coupling, but for the values that name the coupling", "program": "dft", "known_error": "In our tests HSE06 closed several narrow gaps, of up to 0.3 eV, and an optical one of 0.75 eV. A zero can also be false where the real crystal has a lower symmetry."}, "values": {"band_gap_eV": 0.0, "band_gap_with_spin_orbit_eV": 0.0}, "structure": {"cell": {"a": 4.747, "c": 25.348}, "sites": [["Sr", "3a", 0, 0, 0], ["Ag", "6c", 0, 0, 0.143], ["Ag", "6c", 0, 0, 0.436], ["Sb", "6c", 0, 0, 0.2548]], "relaxed_in": "r²SCAN", "starting_structure": "a measured one from the Crystallography Open Database"}, "ground_state": {"method": "r²SCAN", "program": "dft", "energy_above_hull_meV_per_atom": 14, "band_gap_eV": 0.0, "band_gap_with_spin_orbit_eV": 0.0, "magnetic_order": "none"}, "notes_on_the_results": {"notes": ["The valence and conduction bands overlap, by at least 0.54 eV.", "When HSE06 is made self-consistent with spin–orbit coupling, any gap is still under 0.05 eV."]}, "run_times": {"this_property": ["HSE06 single point (7 atoms, 108 k-points): 22 s on 16 vCPUs (AMD EPYC).", "HSE06+SOC single point with band energies (7 atoms, 108 k-points, bands at 1 k-point): 1.7 min on 32 vCPUs (AMD EPYC).", "Together these used 61 vCPU-minutes."]}}